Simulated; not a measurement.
{"material": "Yb on InAs(110)", "family": "semiconductors under one contact", "design": {"semiconductor": "InAs", "face": "(110)", "contact": "Yb"}, "name": "Yb on InAs(110)", "semiconductor": "InAs", "semiconductor_face": "(110)", "contact": "Yb", "contact_structure": "fcc", "contact_space_group": "Fm-3m", "spin": "none, so any magnetic order is left out", "terminating_element": null, "segregated_element": null, "method": "Periodic cells of alternating semiconductor and contact, each with two interfaces and its own orientation of the contact, which takes the strain. The learned potential PET-MAD chose each cell's endings and arrangement. Our DFT code then relaxed all but the semiconductor's middle in r²SCAN (PAW, 480 eV). A barrier joins r²SCAN's Fermi level to the bulk's HSE06 band edges through the electrostatic potential in that middle, with spin–orbit coupling in the valence edge. It and the interface energy are means of the cell's two interfaces. The interface energy is against the bulk semiconductor and the strained contact, whose strain energy is r²SCAN's, at the chemical potentials given, which are in the middle of any range that is left free, and against the pure element for any added atoms. What any stress in that crystal adds to their difference is taken out. The comparison with measurements doesn't test that strain energy. The interface energy with no reservoir has each cell at the potentials that favour it least, of those that the two crystals allow. A relaxation has settled once its forces are under 0.12 eV/Å and the next step promises under 0.03 eV, or once they are under 0.35 eV/Å and two steps have gained under 0.03 eV.", "check_against_measurements": {"summary": "The calculated electron barriers were compared with 84 published values, for cleanly laid metals and a few silicides on 16 semiconductors, and their difference between two semiconductors under one contact was 0.42 eV off (root mean square), or 0.38 eV without two partly finished cases. Diamond, SiC, GaN and ZnO were then set aside, as their barriers had been 0.6 to 1.2 eV off in separate checks of changing the contact, and on the other eleven it was 0.30 eV off, against 0.58 eV for predicting none, with barriers that were 0.16 eV too low on average, and nearly 0.4 eV on ZnS, ZnTe and CdTe. The difference between two contacts on one III–V crystal was worse than predicting none, and so was that between two nitrides or other such compounds on Si or Ge. On Ge, counting a later comparison, six of the seven contacts that were calculated under 0.35 eV measure 0.49 to 0.60. The ordered alloys, InAs, GaSb, AlSb, AlP, BP, BAs, BeTe, CdSe, the polar faces of CdS, compound contacts on any of these but Si and Ge, hole barriers, interface energies and the effect of changing the face are unchecked.", "properties": {"electron barrier": {"bar": "missed, with an error in a change of 0.42 eV, against a bar of 0.40 and 1.50 for predicting no change, once two partly finished cases are counted", "least_change_taken_as_resolved": "0.45 eV"}}, "failed": {"a barrier's change between two contacts on one III–V crystal": "an error in a change of 0.22 eV, against a bar of 0.40 and 0.17 for predicting no change", "a barrier's change between two nitrides or other such compounds on Si or Ge": "an error in a change of 0.36 eV, against a bar of 0.40 and 0.26 for predicting no change"}}, "notes": ["arsenic's chemical potential is against its layers as r²SCAN relaxed them, which lie much further apart than in grey arsenic", "every interface is clean and at 0 K; the search lets the outer 3 to 4 Å of each crystal mix, which for a reactive metal can take up most or all of the contact, as that may be only 11 Å thick", "the search is short and can miss the lowest arrangement, and the barriers have no image lowering or band bending", "the k-mesh is shifted to leave out the zone's centre, so states at a band's very edge aren't sampled; a negative barrier means that the Fermi level lies in the band, and its size is rough", "VASP supplied the band edges' small steps from the k-mesh to the true extrema, and the spin–orbit shift"], "caution": "Some of these results are doubtful; see the notes after them.", "electron_barrier_eV": -0.64, "hole_barrier_eV": 0.89, "hse06_band_gap_eV": 0.25, "interface_energy_J_per_m2": -3.5, "interface_energy_with_no_reservoir_J_per_m2": -3.24, "values_are": "means over the cells", "cells_without_a_result": 0, "barrier_standard_error_eV": 0.14, "barrier_standard_error_is": "from the difference between a cell's two interfaces", "chemical_potentials_against_the_elements_eV": {"In": -0.39, "As": -0.39, "Yb": 0.0}, "cells": [{"contact_face": "(110)", "contact_strains_percent": [-4.1, -4.1], "area_angstrom2": 52.8, "formula": "As29In25Yb22", "electron_barrier_eV": -0.6, "hole_barrier_eV": 0.85, "interface_energy_J_per_m2": -3.73, "rough_electron_barriers_at_the_semiconductors_upper_and_lower_faces_from_the_field_in_its_middle_eV": [-0.4, -0.81], "k_mesh": [4, 4, 1], "largest_force_eV_per_angstrom": 0.081, "relaxation_settled": true, "thickest_mixed_layer_angstrom": 7.8, "contact_atoms": 22, "contact_atoms_over_3.6_angstrom_from_the_semiconductors": 0, "structure_from_the_learned_potential": {"lattice_angstrom": [[0.0, 6.108, 0.0], [-8.638, 0.0, 0.0], [1.647, 2.378, 43.005]], "species": ["In", "Yb", "As", "Yb", "In", "As", "As", "Yb", "Yb", "Yb", "Yb", "As", "As", "In", "As", "As", "In", "In", "In", "In", "As", "As", "In", "As", "In", "As", "In", "As", "In", "As", "In", "As", "In", "As", "In", "As", "In", "As", "In", "As", "In", "As", "In", "As", "In", "As", "In", "In", "As", "As", "In", "In", "As", "In", "Yb", "As", "In", "Yb", "Yb", "Yb", "As", "Yb", "As", "Yb", "Yb", "As", "As", "Yb", "Yb", "Yb", "Yb", "Yb", "Yb", "Yb", "Yb", "Yb"], "cartesian_positions_angstrom": [[-3.705, 0.708, -18.994], [-6.262, 5.216, -16.364], [-4.959, 2.594, -17.099], [-2.445, 4.83, -16.358], [-9.976, 2.069, -17.881], [-8.639, 4.817, -14.647], [-4.321, 5.238, -14.05], [0.019, 1.791, -14.402], [-4.342, 2.166, -14.196], [-6.752, 4.851, -12.374], [-1.886, 4.85, -12.386], [-6.564, 1.797, -12.035], [-2.062, 1.8, -12.048], [-4.308, 0.62, -11.41], [0.009, 4.741, -9.892], [-4.31, 4.593, -9.793], [-6.62, 3.014, -9.628], [-1.995, 3.008, -9.64], [-0.001, 6.058, -7.587], [-4.314, 6.057, -7.57], [-6.477, 1.486, -7.535], [-2.157, 1.492, -7.539], [-2.16, 3.054, -5.399], [-4.319, 4.581, -5.399], [-6.478, 3.054, -5.399], [0.0, 4.581, -5.399], [0.0, 0.0, -3.239], [-2.16, 1.527, -3.239], [-4.319, 0.0, -3.239], [-6.478, 1.527, -3.239], [-6.478, 3.054, -1.08], [0.0, 4.581, -1.08], [-2.16, 3.054, -1.08], [-4.319, 4.581, -1.08], [-4.319, 0.0, 1.08], [-6.478, 1.527, 1.08], [0.0, 0.0, 1.08], [-2.16, 1.527, 1.08], [-2.16, 3.054, 3.239], [-4.319, 4.581, 3.239], [-6.478, 3.054, 3.239], [0.0, 4.581, 3.239], [0.0, 0.0, 5.399], [-2.16, 1.527, 5.399], [-4.319, 0.0, 5.399], [-6.478, 1.527, 5.399], [-6.698, 3.034, 7.474], [-2.07, 3.098, 7.516], [-4.399, 4.613, 7.619], [-0.028, 4.804, 7.694], [-0.955, 1.397, 9.762], [-3.192, 5.519, 9.909], [-6.932, 1.992, 9.965], [-3.898, 2.511, 9.958], [-6.67, 5.107, 10.075], [-1.73, 2.117, 12.393], [-4.256, 0.812, 12.476], [-1.228, 5.122, 12.423], [-7.485, 1.94, 13.011], [-4.373, 3.834, 13.014], [-7.059, 4.988, 13.214], [-2.089, 1.849, 15.36], [-2.663, 4.922, 15.174], [-5.273, 0.33, 15.814], [-8.396, 4.82, 15.816], [-7.912, 1.787, 16.254], [-3.57, 1.589, 18.176], [-0.565, 1.27, 19.032], [-6.193, 3.23, 18.262], [-2.662, 4.597, 18.103], [-0.016, 4.275, 21.29], [-5.519, 6.195, 20.331], [-3.584, 2.931, 21.084], [1.198, 1.256, 23.44], [-5.365, 4.172, 23.95], [-2.51, 6.234, 23.237]]}, "structure_relaxed_in_r2scan": {"lattice_angstrom": [[0.0, 6.108, 0.0], [-8.638, 0.0, 0.0], [2.256, 3.019, 41.335]], "species": ["In", "Yb", "As", "Yb", "In", "As", "As", "Yb", "Yb", "Yb", "Yb", "As", "As", "In", "As", "As", "In", "In", "In", "In", "As", "As", "In", "As", "In", "As", "In", "As", "In", "As", "In", "As", "In", "As", "In", "As", "In", "As", "In", "As", "In", "As", "In", "As", "In", "As", "In", "In", "As", "As", "In", "In", "As", "In", "Yb", "As", "In", "Yb", "Yb", "Yb", "As", "Yb", "As", "Yb", "Yb", "As", "As", "Yb", "Yb", "Yb", "Yb", "Yb", "Yb", "Yb", "Yb", "Yb"], "cartesian_positions_angstrom": [[-3.982, -0.165, -18.542], [-6.241, 5.215, -16.119], [-6.245, 2.196, -16.25], [-2.167, 5.006, -16.005], [-10.61, 1.878, -17.281], [-8.517, 4.967, -14.365], [-4.204, 5.19, -14.016], [0.164, 1.918, -14.371], [-4.198, 2.183, -14.271], [-6.588, 4.895, -12.299], [-1.802, 4.92, -12.305], [-6.476, 1.84, -12.092], [-1.928, 1.859, -12.119], [-4.198, 0.667, -11.503], [0.081, 4.742, -9.911], [-4.253, 4.631, -9.831], [-6.552, 2.988, -9.678], [-1.954, 3.017, -9.691], [0.038, 6.059, -7.617], [-4.275, 6.061, -7.597], [-6.434, 1.497, -7.539], [-2.122, 1.508, -7.556], [-2.16, 3.054, -5.399], [-4.319, 4.581, -5.399], [-6.478, 3.054, -5.399], [0.0, 4.581, -5.399], [0.0, 0.0, -3.239], [-2.16, 1.527, -3.239], [-4.319, 0.0, -3.239], [-6.478, 1.527, -3.239], [-6.478, 3.054, -1.08], [0.0, 4.581, -1.08], [-2.16, 3.054, -1.08], [-4.319, 4.581, -1.08], [-4.319, 0.0, 1.08], [-6.478, 1.527, 1.08], [0.0, 0.0, 1.08], [-2.16, 1.527, 1.08], [-2.16, 3.054, 3.239], [-4.319, 4.581, 3.239], [-6.478, 3.054, 3.239], [0.0, 4.581, 3.239], [0.0, 0.0, 5.399], [-2.16, 1.527, 5.399], [-4.319, 0.0, 5.399], [-6.478, 1.527, 5.399], [-6.617, 3.047, 7.501], [-2.072, 3.06, 7.632], [-4.349, 4.657, 7.678], [0.006, 4.786, 7.699], [-1.022, 1.196, 9.768], [-3.22, 5.362, 10.138], [-6.986, 1.907, 9.975], [-3.979, 2.418, 10.097], [-6.677, 5.067, 10.04], [-1.633, 2.181, 12.367], [-4.157, 0.838, 12.578], [-1.18, 5.149, 12.516], [-7.413, 1.927, 12.998], [-4.302, 3.875, 12.948], [-7.016, 4.947, 13.206], [-2.12, 1.808, 15.199], [-2.534, 4.888, 15.088], [-5.285, 0.159, 15.585], [-8.369, 4.78, 15.878], [-7.943, 1.694, 16.035], [-3.588, 1.567, 17.831], [-0.693, 1.396, 18.652], [-6.189, 2.966, 17.943], [-2.926, 4.642, 17.863], [-0.016, 4.456, 20.626], [-5.615, 6.011, 19.433], [-3.824, 2.576, 20.607], [1.188, 1.517, 22.061], [-5.554, 4.601, 22.879], [-2.452, 5.949, 22.788]]}}, {"contact_face": "(100)", "contact_strains_percent": [1.7, -4.1], "area_angstrom2": 79.1, "formula": "As43In36Yb36", "electron_barrier_eV": -0.68, "hole_barrier_eV": 0.93, "interface_energy_J_per_m2": -3.27, "rough_electron_barriers_at_the_semiconductors_upper_and_lower_faces_from_the_field_in_its_middle_eV": [-0.88, -0.47], "depth_of_the_deepest_atom_whose_bonding_differs_from_the_bulks_angstrom": 4.2, "k_mesh": [4, 4, 1], "largest_force_eV_per_angstrom": 0.06, "relaxation_settled": false, "thickest_mixed_layer_angstrom": 7.9, "contact_atoms": 36, "contact_atoms_over_3.6_angstrom_from_the_semiconductors": 6, "structure_from_the_learned_potential": {"lattice_angstrom": [[4.319, 6.108, 0.0], [-8.638, 6.108, 0.0], [-4.578, 1.075, 43.547]], "species": ["As", "As", "As", "As", "Yb", "Yb", "Yb", "Yb", "Yb", "Yb", "As", "In", "In", "Yb", "Yb", "As", "Yb", "As", "Yb", "Yb", "In", "As", "As", "Yb", "In", "In", "As", "As", "In", "In", "In", "As", "In", "As", "In", "As", "In", "As", "In", "As", "In", "As", "In", "As", "In", "As", "In", "As", "In", "As", "In", "As", "In", "As", "In", "As", "In", "As", "In", "As", "In", "As", "In", "As", "In", "As", "In", "As", "In", "As", "In", "As", "In", "In", "As", "In", "As", "As", "As", "As", "In", "As", "In", "In", "Yb", "As", "Yb", "Yb", "Yb", "Yb", "In", "Yb", "As", "In", "As", "As", "As", "Yb", "Yb", "Yb", "Yb", "Yb", "Yb", "Yb", "Yb", "Yb", "Yb", "Yb", "Yb", "Yb", "Yb", "Yb", "Yb", "Yb", "Yb"], "cartesian_positions_angstrom": [[-1.828, 4.69, -18.942], [2.765, 6.154, -18.57], [-6.54, 8.406, -18.976], [-1.569, 9.068, -17.628], [-3.831, 7.278, -18.116], [-7.106, 5.646, -17.861], [-0.002, 6.58, -17.45], [-0.512, 2.526, -17.15], [2.818, 4.026, -16.415], [-3.456, 4.35, -16.063], [-0.494, 5.081, -14.966], [-5.35, 6.905, -15.036], [-8.131, 6.212, -14.935], [-2.208, 8.1, -14.662], [1.793, 6.83, -13.854], [-4.085, 3.165, -13.54], [0.849, 2.983, -13.349], [-5.022, 10.579, -13.118], [-2.215, 5.015, -12.192], [-6.264, 4.821, -12.275], [-5.043, 7.931, -12.229], [-2.595, 7.989, -11.529], [-1.084, 1.904, -11.356], [0.166, 7.894, -10.705], [3.244, 5.384, -10.48], [1.548, 2.431, -10.112], [0.28, 4.956, -9.974], [-4.27, 4.647, -9.79], [-2.537, 9.637, -9.256], [-1.819, 3.45, -9.223], [-4.131, 11.954, -7.712], [-6.492, 7.651, -7.664], [-4.295, 6.117, -7.577], [-2.113, 7.638, -7.55], [0.109, 6.151, -7.512], [-1.975, 1.488, -7.485], [-2.16, 9.162, -5.399], [-4.319, 4.581, -5.399], [-6.478, 9.162, -5.399], [-4.319, 10.689, -5.399], [-2.16, 3.054, -5.399], [0.0, 4.581, -5.399], [-4.319, 6.108, -3.239], [-2.16, 7.635, -3.239], [-8.638, 6.108, -3.239], [-6.478, 7.635, -3.239], [0.0, 6.108, -3.239], [-2.16, 1.527, -3.239], [-2.16, 9.162, -1.08], [-4.319, 4.581, -1.08], [-6.478, 9.162, -1.08], [-4.319, 10.689, -1.08], [-2.16, 3.054, -1.08], [0.0, 4.581, -1.08], [-4.319, 6.108, 1.08], [-2.16, 7.635, 1.08], [-8.638, 6.108, 1.08], [-6.478, 7.635, 1.08], [0.0, 6.108, 1.08], [-2.16, 1.527, 1.08], [-2.16, 9.162, 3.239], [-4.319, 4.581, 3.239], [-6.478, 9.162, 3.239], [-4.319, 10.689, 3.239], [-2.16, 3.054, 3.239], [0.0, 4.581, 3.239], [-4.319, 6.108, 5.399], [-2.16, 7.635, 5.399], [-8.638, 6.108, 5.399], [-6.478, 7.635, 5.399], [0.0, 6.108, 5.399], [-2.16, 1.527, 5.399], [-2.161, 3.156, 7.448], [2.126, 3.072, 7.509], [0.013, 4.622, 7.565], [-2.082, 9.046, 7.593], [-4.354, 4.593, 7.574], [-4.288, 10.699, 7.696], [-2.285, 1.644, 9.638], [-6.584, 7.727, 9.766], [-0.102, 0.139, 9.888], [-2.063, 7.509, 9.844], [0.044, 5.808, 9.915], [-4.455, 5.706, 9.953], [-4.251, 9.253, 10.355], [-2.494, 3.116, 11.628], [0.35, 3.082, 11.803], [-0.958, 9.356, 12.248], [-2.239, 5.936, 12.435], [1.794, 6.408, 12.547], [-3.927, 11.222, 12.74], [-5.81, 6.932, 12.656], [2.564, 3.753, 13.71], [-3.467, 8.701, 14.17], [0.149, 1.271, 14.315], [-4.346, 5.127, 14.419], [-0.348, 7.038, 14.527], [0.599, 4.624, 15.959], [-4.541, 11.184, 16.191], [-2.376, 2.727, 15.043], [-1.221, 9.588, 16.46], [-2.6, 6.321, 16.35], [-5.988, 7.558, 16.2], [2.435, 4.63, 19.699], [-3.83, 7.98, 19.603], [-0.051, 7.239, 19.112], [-0.172, 1.935, 18.706], [-6.453, 5.18, 19.619], [-2.669, 4.439, 19.514], [-6.705, 7.755, 22.246], [-3.674, 5.785, 23.103], [-0.182, 4.98, 22.669], [-4.585, 10.728, 23.412], [-1.292, 8.858, 22.589], [2.368, 7.833, 22.096]]}, "structure_relaxed_in_r2scan": {"lattice_angstrom": [[4.319, 6.108, 0.0], [-8.638, 6.108, 0.0], [-4.606, 0.976, 42.262]], "species": ["As", "As", "As", "As", "Yb", "Yb", "Yb", "Yb", "Yb", "Yb", "As", "In", "In", "Yb", "Yb", "As", "Yb", "As", "Yb", "Yb", "In", "As", "As", "Yb", "In", "In", "As", "As", "In", "In", "In", "As", "In", "As", "In", "As", "In", "As", "In", "As", "In", "As", "In", "As", "In", "As", "In", "As", "In", "As", "In", "As", "In", "As", "In", "As", "In", "As", "In", "As", "In", "As", "In", "As", "In", "As", "In", "As", "In", "As", "In", "As", "In", "In", "As", "In", "As", "As", "As", "As", "In", "As", "In", "In", "Yb", "As", "Yb", "Yb", "Yb", "Yb", "In", "Yb", "As", "In", "As", "As", "As", "Yb", "Yb", "Yb", "Yb", "Yb", "Yb", "Yb", "Yb", "Yb", "Yb", "Yb", "Yb", "Yb", "Yb", "Yb", "Yb", "Yb", "Yb"], "cartesian_positions_angstrom": [[-1.686, 4.55, -18.585], [2.853, 6.146, -18.072], [-6.672, 8.51, -18.512], [-1.603, 8.912, -17.476], [-4.016, 7.38, -17.764], [-7.03, 5.596, -17.519], [0.027, 6.538, -17.196], [-0.421, 2.543, -16.737], [2.787, 4.068, -16.073], [-3.548, 4.322, -16.011], [-0.338, 5.006, -14.773], [-5.33, 6.927, -14.957], [-8.158, 6.328, -14.707], [-2.021, 7.807, -14.573], [1.863, 6.786, -13.699], [-4.02, 3.047, -13.584], [0.988, 3.003, -13.071], [-4.954, 10.542, -13.0], [-2.17, 4.827, -12.16], [-6.23, 4.542, -12.362], [-4.972, 7.757, -12.158], [-2.428, 7.777, -11.703], [-1.178, 1.974, -11.432], [0.199, 7.865, -10.724], [3.267, 5.475, -10.466], [1.703, 2.561, -9.991], [0.231, 4.986, -9.98], [-4.291, 4.596, -9.924], [-2.593, 9.569, -9.399], [-1.861, 3.462, -9.254], [-4.274, 11.975, -7.772], [-6.52, 7.586, -7.602], [-4.314, 6.061, -7.666], [-2.15, 7.638, -7.57], [0.07, 6.188, -7.534], [-2.024, 1.551, -7.475], [-2.16, 9.162, -5.399], [-4.319, 4.581, -5.399], [-6.478, 9.162, -5.399], [-4.319, 10.689, -5.399], [-2.16, 3.054, -5.399], [0.0, 4.581, -5.399], [-4.319, 6.108, -3.239], [-2.16, 7.635, -3.239], [-8.638, 6.108, -3.239], [-6.478, 7.635, -3.239], [0.0, 6.108, -3.239], [-2.16, 1.527, -3.239], [-2.16, 9.162, -1.08], [-4.319, 4.581, -1.08], [-6.478, 9.162, -1.08], [-4.319, 10.689, -1.08], [-2.16, 3.054, -1.08], [0.0, 4.581, -1.08], [-4.319, 6.108, 1.08], [-2.16, 7.635, 1.08], [-8.638, 6.108, 1.08], [-6.478, 7.635, 1.08], [0.0, 6.108, 1.08], [-2.16, 1.527, 1.08], [-2.16, 9.162, 3.239], [-4.319, 4.581, 3.239], [-6.478, 9.162, 3.239], [-4.319, 10.689, 3.239], [-2.16, 3.054, 3.239], [0.0, 4.581, 3.239], [-4.319, 6.108, 5.399], [-2.16, 7.635, 5.399], [-8.638, 6.108, 5.399], [-6.478, 7.635, 5.399], [0.0, 6.108, 5.399], [-2.16, 1.527, 5.399], [-2.152, 3.137, 7.532], [2.116, 3.065, 7.564], [0.02, 4.653, 7.59], [-2.057, 9.052, 7.62], [-4.337, 4.626, 7.597], [-4.274, 10.672, 7.705], [-2.222, 1.688, 9.796], [-6.591, 7.793, 9.868], [-0.075, 0.084, 9.938], [-2.017, 7.578, 9.881], [0.069, 5.804, 10.008], [-4.536, 5.72, 10.026], [-4.232, 9.173, 10.371], [-2.472, 3.181, 11.803], [0.331, 3.058, 11.881], [-0.939, 9.34, 12.281], [-2.31, 6.003, 12.338], [1.896, 6.455, 12.54], [-3.846, 11.175, 12.691], [-5.817, 6.948, 12.722], [2.514, 3.786, 13.68], [-3.532, 8.623, 14.008], [0.106, 1.303, 14.305], [-4.276, 5.053, 14.284], [-0.354, 7.09, 14.326], [0.577, 4.746, 15.802], [-4.525, 11.124, 15.961], [-2.423, 2.774, 14.909], [-1.286, 9.598, 16.2], [-2.616, 6.386, 16.057], [-6.033, 7.63, 16.096], [2.338, 4.581, 19.238], [-3.799, 8.078, 19.234], [-0.154, 7.194, 18.814], [-0.291, 1.895, 18.349], [-6.494, 5.28, 19.304], [-2.795, 4.4, 19.001], [-6.654, 7.869, 21.808], [-3.616, 5.784, 22.331], [-0.299, 4.964, 22.025], [-4.554, 10.874, 22.573], [-1.19, 8.924, 22.075], [2.353, 7.853, 21.488]]}}], "notes_on_the_results": {"notes": ["in cells 1 and 2 the two interfaces together are rich in the semiconductor's anions, as the search could choose among a face's endings and add atoms; a real contact with fewer to draw on could have another barrier", "in cell 1 none of the contact's atoms is clear of the semiconductor's, so the Fermi level is the reacted layer's, which needn't be a metal", "the relaxation of cell 2 stopped before it had settled, so those values aren't a fully relaxed interface's", "Yb's 4f shell is in the valence; the metal's lattice, and so the strain energy that the interface energy rests on, depends on how that shell is treated", "a thin film of so reactive a metal may not keep the strain whose energy is taken out of the interface energy, and that strain energy is worth about 0.05 J/m², or 1% of the interface energy", "at electron barriers under 0.11 eV the Fermi level is inside r²SCAN's own conduction band, whose electrons may hold the barrier up", "in all of its cells the two crystals have mixed, so the interface isn't abrupt: the barrier there is that of the mixed layer found, and not of the contact's own crystal and face, and the interface energy includes the heat of that reaction, as far as this thin cell and short search let it go", "the search could add or remove atoms at the chemical potentials given, as if from a reservoir, and the interface energy includes what that gained; had the two crystals been their only source, with pure elements left over, the same cells would give −3.24 J/m², or less if those elements reacted in turn", "in cells 1 and 2 the thin contact has sheared, changed its structure or lost its order, as most atoms in its middle have left its crystal's sites, and the interface energy includes what that gained", "the learned potential has this contact's own cell up to 9% from r²SCAN's, so its choice of cells is less sure"]}, "run_times": ["structure search with the learned potential PET-MAD, 3 runs (76 to 115 atoms): 522 to 718 s each on 16 vCPUs (AMD EPYC).", "r²SCAN relaxation in our DFT code, 2 runs (76 to 115 atoms): 860 to 5,100 s each on 16 vCPUs (AMD EPYC, Intel Xeon).", "r²SCAN single point in our DFT code (76 atoms): 611 s on 16 vCPUs (AMD EPYC).", "r²SCAN single point in our DFT code (115 atoms): 872 s on 60 vCPUs (AMD EPYC).", "r²SCAN relaxation of the bulk contact, strained and unstrained, in our DFT code, 2 runs (1 atoms): 22 to 23 s each on 4 vCPUs (AMD EPYC)."]}